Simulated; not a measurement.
{"formula": "C14H16N14Zn", "space_group": "C2/m", "property": "phonon spectrum", "method": {"name": "harmonic phonons by finite displacements in r²SCAN+rVV10", "program": "The DFT code for the forces and phonopy 4.13 for the interpolation, with our own scripts for the force constants and sums", "known_error": "In our tests of r²SCAN on insulators without moments, the highest optical frequency at Γ, without any longitudinal shift, was typically 1.3% from the measured one (91 crystals) and the entropy at 298 K 1.2% (62), with nine in ten within about 6 and 4%, but one soft polar mode was 30% too low."}, "notes": ["The force constants are from frozen waves at 6 distinct wavevectors, on a superlattice that is at least 13 Å across.", "The LO–TO splitting is from Born charges and ε∞ found by perturbation theory with r²SCAN.", "The sums over the modes are given whether or not the crystal survives to each temperature, and leave out anharmonicity and thermal expansion.", "An instability between the calculated wavevectors could be missed, as could a weak one to a uniform strain.", "The Debye temperature is that of a Debye spectrum with the same mean frequency, and can lie far from the usual one, which rests on the sound waves.", "The dispersion's lines are in the reciprocal axes of the conventional cell, and run from Γ up to the wave that doubles the primitive cell. A point with * is interpolated, which is least sure for the lowest branches, and can make a real mode imaginary. At ζ = 0 the longitudinal modes have their shift for that direction. Only the lowest and the highest modes are listed, and … stands for the rest.", "Wavevectors q are in the reciprocal axes of the conventional cell.", "The remaining notes are on the crystal's structure and ground state.", "r²SCAN makes azides too stable beside N₂. So an azide can seem stable though the real one would release energy by giving off N₂.", "The gap in r²SCAN+rVV10 is typically 20 to 30% too narrow, by our tests."], "caution": "Some of these results are doubtful; see the notes after them.", "values": {"has_imaginary_modes": null, "highest_frequency_cm-1": 3273, "optical_frequencies_at_gamma_cm-1": [53, 68, 70, 78, 82, 86, 98, 101, 106, 125, 128, 131, 134, 135, 142, 149, 158, 160, 166, 172, 177, 182, 182, 192, 202, 212, 212, 214, 274, 280, 299, 300, 379, 391, 402, 402, 633, 634, 636, 638, 639, 647, 664, 665, 670, 680, 681, 687, 713, 718, 768, 780, 782, 784, 796, 798, 828, 830, 841, 859, 883, 910, 912, 939, 944, 950, 955, 959, 1007, 1007, 1039, 1042, 1049, 1051, 1101, 1107, 1113, 1115, 1123, 1125, 1145, 1147, 1203, 1204, 1243, 1243, 1245, 1246, 1298, 1299, 1314, 1315, 1374, 1374, 1374, 1375, 1381, 1382, 1393, 1393, 1398, 1409, 1444, 1445, 1473, 1474, 1514, 1517, 1537, 1541, 1549, 1550, 1554, 1557, 2123, 2136, 3052, 3053, 3126, 3127, 3210, 3210, 3217, 3218, 3238, 3239, 3239, 3239, 3254, 3260, 3266, 3273], "frequencies_at_zone_boundary_cm-1": {"q = (0, 0, 1/2)": [26, 29, 64, 73, 74, 78, 82, 82, 90, 90, 102, 104, 117, 118, 123, 138, 139, 145, 150, 156, 158, 163, 170, 178, 186, 187, 192, 205, 207, 221, 226, 269, 280, 299, 300, 384, 386, 400, 402, 631, 633, 635, 639, 640, 646, 664, 664, 674, 674, 684, 686, 713, 718, 777, 779, 781, 783, 799, 810, 821, 830, 840, 845, 881, 910, 913, 939, 947, 948, 957, 958, 1005, 1007, 1040, 1042, 1050, 1053, 1102, 1105, 1115, 1116, 1119, 1122, 1139, 1151, 1204, 1204, 1243, 1243, 1244, 1246, 1297, 1298, 1313, 1315, 1374, 1374, 1375, 1375, 1381, 1382, 1393, 1393, 1398, 1409, 1444, 1445, 1472, 1474, 1514, 1517, 1537, 1541, 1549, 1551, 1556, 1557, 2128, 2130, 3053, 3054, 3126, 3127, 3210, 3210, 3217, 3218, 3239, 3239, 3239, 3239, 3254, 3261, 3266, 3273], "q = (1/2, 1/2, 0)": [28, 34, 53, 56, 69, 73, 81, 91, 91, 97, 106, 114, 118, 125, 128, 135, 138, 139, 148, 154, 155, 155, 162, 170, 179, 180, 183, 196, 202, 225, 242, 274, 277, 311, 319, 375, 386, 398, 398, 634, 635, 636, 636, 642, 642, 664, 665, 672, 679, 683, 685, 718, 719, 776, 777, 784, 786, 789, 797, 831, 835, 840, 853, 893, 905, 914, 937, 946, 952, 953, 958, 1005, 1006, 1043, 1044, 1048, 1048, 1105, 1108, 1114, 1116, 1132, 1133, 1136, 1138, 1205, 1205, 1243, 1244, 1244, 1247, 1304, 1304, 1310, 1312, 1374, 1375, 1377, 1378, 1379, 1379, 1391, 1392, 1405, 1407, 1445, 1446, 1472, 1473, 1519, 1523, 1533, 1534, 1552, 1552, 1554, 1554, 2132, 2141, 3053, 3053, 3127, 3127, 3210, 3211, 3217, 3217, 3239, 3239, 3239, 3239, 3254, 3261, 3266, 3273], "q = (1, 0, 0)": [36, 44, 49, 49, 60, 71, 88, 88, 94, 95, 99, 100, 115, 121, 130, 132, 135, 137, 155, 157, 162, 165, 168, 171, 188, 194, 197, 198, 208, 211, 230, 271, 282, 299, 300, 383, 387, 400, 404, 632, 634, 635, 640, 640, 646, 664, 665, 670, 679, 683, 689, 712, 720, 773, 777, 778, 786, 795, 802, 822, 837, 852, 856, 881, 911, 912, 940, 944, 950, 955, 959, 1006, 1007, 1039, 1042, 1049, 1051, 1101, 1107, 1111, 1121, 1123, 1125, 1145, 1147, 1203, 1204, 1242, 1245, 1245, 1246, 1298, 1299, 1316, 1316, 1374, 1375, 1376, 1376, 1379, 1381, 1392, 1393, 1399, 1408, 1444, 1444, 1473, 1474, 1512, 1519, 1539, 1540, 1549, 1550, 1555, 1556, 2139, 2158, 3053, 3053, 3127, 3127, 3210, 3210, 3216, 3220, 3238, 3239, 3239, 3239, 3254, 3261, 3266, 3273], "q = (1/2, 1/2, 1/2)": [37, 52, 62, 64, 77, 78, 84, 89, 94, 95, 104, 112, 113, 123, 123, 133, 134, 142, 147, 151, 157, 160, 160, 172, 178, 189, 193, 194, 199, 232, 234, 272, 280, 311, 316, 380, 380, 398, 398, 634, 634, 635, 636, 641, 642, 664, 664, 676, 677, 682, 682, 717, 718, 778, 780, 787, 788, 793, 805, 828, 828, 833, 841, 891, 905, 914, 937, 950, 950, 955, 955, 1005, 1005, 1043, 1044, 1049, 1050, 1107, 1109, 1112, 1114, 1127, 1129, 1131, 1139, 1205, 1205, 1243, 1244, 1244, 1245, 1303, 1304, 1309, 1310, 1374, 1374, 1377, 1378, 1379, 1379, 1391, 1392, 1405, 1406, 1445, 1445, 1472, 1472, 1519, 1523, 1533, 1535, 1552, 1553, 1555, 1555, 2127, 2130, 3053, 3053, 3127, 3127, 3210, 3210, 3217, 3217, 3239, 3239, 3239, 3239, 3255, 3261, 3266, 3273], "q = (1, 0, 1/2)": [44, 52, 57, 62, 69, 72, 75, 84, 87, 90, 104, 114, 115, 121, 125, 129, 136, 147, 150, 153, 155, 167, 169, 179, 188, 194, 199, 201, 207, 222, 223, 269, 280, 299, 300, 382, 387, 401, 404, 631, 633, 636, 637, 639, 646, 664, 664, 673, 676, 684, 686, 712, 719, 771, 780, 784, 789, 804, 804, 824, 826, 837, 848, 881, 910, 910, 940, 947, 948, 957, 958, 1006, 1007, 1039, 1042, 1049, 1055, 1103, 1105, 1113, 1119, 1120, 1122, 1142, 1142, 1204, 1204, 1242, 1244, 1245, 1245, 1297, 1298, 1314, 1315, 1375, 1375, 1376, 1376, 1379, 1381, 1393, 1393, 1398, 1408, 1444, 1444, 1473, 1473, 1512, 1520, 1539, 1541, 1550, 1550, 1555, 1557, 2125, 2135, 3053, 3053, 3126, 3127, 3210, 3210, 3217, 3219, 3239, 3239, 3239, 3239, 3254, 3260, 3267, 3273]}, "dispersion_cm-1": {"(ζ, 0, 0)": {"ζ = 0": [0, 0, 0, 53, 68, 70, 78, 82, 86, 98, 101, 106, 125, 128, 131, 134, 135, "…", 3239, 3239, 3254, 3260, 3266, 3273], "ζ = 1/2*": [20, 21, 38, 65, 68, 71, 78, 79, 81, 95, 98, 107, 123, 129, 130, "…", 3239, 3239, 3254, 3260, 3266, 3273], "ζ = 1": [36, 44, 49, 49, 60, 71, 88, 88, 94, 95, 99, 100, 115, 121, 130, "…", 3239, 3254, 3261, 3266, 3273]}, "(0, ζ, 0)": {"ζ = 0": [0, 0, 0, 53, 68, 70, 82, 83, 86, 98, 101, 107, 125, 128, 131, 134, 135, "…", 3239, 3239, 3254, 3261, 3266, 3273], "ζ = 1/2*": [32, 39, 51, 59, 67, 70, 83, 92, 92, 94, 110, 114, 120, 122, 130, "…", 3239, 3255, 3261, 3266, 3273], "ζ = 1": [36, 44, 49, 49, 60, 71, 88, 88, 94, 95, 99, 100, 115, 121, 130, "…", 3239, 3254, 3261, 3266, 3273]}, "(0, 0, ζ)": {"ζ = 0": [0, 0, 0, 53, 68, 70, 78, 83, 86, 98, 101, 106, 125, 128, 131, 135, 136, "…", 3239, 3254, 3260, 3266, 3273], "ζ = 1/4*": [15, 22, 53, 65, 66, 66, 85, 86, 87, 91, 100, 105, 120, 123, 126, "…", 3239, 3254, 3260, 3266, 3273], "ζ = 1/2": [26, 29, 64, 73, 74, 78, 82, 82, 90, 90, 102, 104, 117, 118, 123, 138, "…", 3239, 3254, 3261, 3266, 3273]}}, "density_of_states": {"bin_width_cm-1": 200, "percent_of_modes": [21, 8, 1, 14, 9, 10, 14, 10, 0, 0, 1, 0, 0, 0, 0, 3, 9]}, "mean_frequency_cm-1": 1088, "mean_frequency_by_element_cm-1": {"Zn": 154, "C": 862, "N": 711, "H": 1674}, "debye_temperature_of_the_mean_frequency_K": 2087, "widest_gap_cm-1": 891, "branch_groups": [{"branches": 31, "range_cm-1": [0, 243], "kinetic_energy_percent": {"N": 49, "C": 36}}, {"branches": 2, "range_cm-1": [269, 285], "kinetic_energy_percent": {"N": 88}}, {"branches": 2, "range_cm-1": [299, 319], "kinetic_energy_percent": {"C": 46, "N": 37, "H": 16}}, {"branches": 2, "range_cm-1": [375, 391], "kinetic_energy_percent": {"C": 53, "N": 37, "H": 11}}, {"branches": 2, "range_cm-1": [398, 404], "kinetic_energy_percent": {"H": 47, "C": 38, "N": 16}}, {"branches": 6, "range_cm-1": [631, 647], "kinetic_energy_percent": {"N": 54, "C": 33, "H": 13}}, {"branches": 6, "range_cm-1": [663, 689], "kinetic_energy_percent": {"N": 61, "C": 27, "H": 12}}, {"branches": 2, "range_cm-1": [712, 720], "kinetic_energy_percent": {"C": 70, "H": 15, "N": 15}}, {"branches": 6, "range_cm-1": [768, 810], "kinetic_energy_percent": {"H": 55, "C": 34, "N": 11}}, {"branches": 4, "range_cm-1": [821, 859], "kinetic_energy_percent": {"H": 75, "C": 20}}, {"branches": 1, "range_cm-1": [881, 893], "kinetic_energy_percent": {"H": 74, "C": 26}}, {"branches": 2, "range_cm-1": [905, 914], "kinetic_energy_percent": {"H": 76, "C": 22}}, {"branches": 5, "range_cm-1": [937, 959], "kinetic_energy_percent": {"C": 40, "N": 37, "H": 24}}, {"branches": 2, "range_cm-1": [1005, 1007], "kinetic_energy_percent": {"H": 50, "C": 47}}, {"branches": 4, "range_cm-1": [1039, 1055], "kinetic_energy_percent": {"C": 69, "H": 26}}, {"branches": 8, "range_cm-1": [1101, 1151], "kinetic_energy_percent": {"H": 60, "C": 28, "N": 12}}, {"branches": 2, "range_cm-1": [1203, 1205], "kinetic_energy_percent": {"H": 66, "N": 23, "C": 12}}, {"branches": 4, "range_cm-1": [1242, 1247], "kinetic_energy_percent": {"H": 42, "N": 38, "C": 19}}, {"branches": 4, "range_cm-1": [1297, 1316], "kinetic_energy_percent": {"H": 45, "N": 31, "C": 24}}, {"branches": 6, "range_cm-1": [1374, 1382], "kinetic_energy_percent": {"N": 60, "C": 32}}, {"branches": 4, "range_cm-1": [1391, 1411], "kinetic_energy_percent": {"H": 41, "C": 32, "N": 27}}, {"branches": 2, "range_cm-1": [1444, 1446], "kinetic_energy_percent": {"H": 47, "N": 30, "C": 23}}, {"branches": 2, "range_cm-1": [1472, 1474], "kinetic_energy_percent": {"H": 86, "C": 11}}, {"branches": 2, "range_cm-1": [1512, 1524], "kinetic_energy_percent": {"C": 46, "H": 31, "N": 24}}, {"branches": 2, "range_cm-1": [1533, 1541], "kinetic_energy_percent": {"C": 48, "H": 26, "N": 26}}, {"branches": 4, "range_cm-1": [1549, 1558], "kinetic_energy_percent": {"C": 66, "H": 20, "N": 14}}, {"branches": 2, "range_cm-1": [2122, 2161], "kinetic_energy_percent": {"N": 100}}, {"branches": 2, "range_cm-1": [3052, 3054], "kinetic_energy_percent": {"H": 94}}, {"branches": 2, "range_cm-1": [3126, 3127], "kinetic_energy_percent": {"H": 90}}, {"branches": 4, "range_cm-1": [3210, 3221], "kinetic_energy_percent": {"H": 91}}, {"branches": 4, "range_cm-1": [3238, 3239], "kinetic_energy_percent": {"H": 91}}, {"branches": 3, "range_cm-1": [3254, 3267], "kinetic_energy_percent": {"H": 91}}, {"branches": 1, "range_cm-1": [3273, 3273], "kinetic_energy_percent": {"H": 91}}], "zero_point_energy_meV_per_atom": 202.4, "vibrational_free_energy_meV_per_atom": {"50 K": 202, "100 K": 201, "200 K": 195, "298 K": 185, "600 K": 137, "1000 K": 36}, "vibrational_entropy_J_per_K_mol_atoms": {"50 K": 1.3, "100 K": 3.7, "200 K": 7.6, "298 K": 10.9, "600 K": 19.7, "1000 K": 28.8}, "isochoric_heat_capacity_J_per_K_mol_atoms": {"50 K": 2.3, "100 K": 4.5, "200 K": 7.1, "298 K": 9.5, "600 K": 15.7, "1000 K": 19.7}, "isochoric_specific_heat_at_298_K_J_per_g_K": 0.962, "mean_on_site_force_constant_N_per_m": {"Zn": 113, "C": 837, "N": 705, "H": 232}, "rms_displacement_along_one_axis_at_298_K_Å": null, "rms_displacement_along_one_axis_at_0_K_Å": null, "rms_displacement_by_axis_at_298_K_Å": null}, "structure": {"cell": {"a": 16.014, "b": 9.037, "c": 6.915, "beta": 109.72}, "sites": [["Zn", "2a", 0, 0, 0], ["C", "4i", 0.2841, 0, 0.9599], ["C", "8j", 0.0943, 0.192, 0.7516], ["C", "8j", 0.1243, 0.2786, 0.0586], ["C", "8j", 0.1466, 0.3131, 0.7639], ["N", "4i", 0.0783, 0, 0.3205], ["N", "4i", 0.1566, 0, 0.3883], ["N", "4i", 0.234, 0, 0.4602], ["N", "8j", 0.0812, 0.171, 0.9364], ["N", "8j", 0.1651, 0.3674, 0.9599], ["H", "4i", 0.2252, 0, 1.005], ["H", "4i", 0.265, 0, 0.7928], ["H", "8j", 0.0658, 0.1196, 0.6225], ["H", "8j", 0.1286, 0.2956, 0.2162], ["H", "8j", 0.174, 0.3641, 0.6572]], "relaxed_in": "r²SCAN+rVV10", "starting_structure": "a measured one from the Crystallography Open Database"}, "ground_state": {"method": "r²SCAN+rVV10", "program": "dft", "energy_above_hull_meV_per_atom": 251, "magnetic_order": "none"}, "notes_on_the_results": {"notes": ["The optical frequencies at Γ are without the shift of the longitudinal modes, which takes none above the highest.", "The zone's boundary is listed only where a wave doubles the cell. The softest mode there has 41% of its kinetic energy on C, 41% on N and 15% on Zn, and moves the atoms mostly along b.", "A mode at Γ or on the zone's boundary is too soft, beside the calculation's noise, to be sure of its frequency or that it's real, so the displacements are unsettled and may be far off, and the sums at 50 to 200 K are less sure than the rest."]}, "run_times": {"this_property": ["r²SCAN+rVV10 single point, 330 runs: from 9 s (45 atoms, 32 k-points) to 31 s (90 atoms, 16 k-points) on 16 vCPUs, summing to 1.7 h.", "r²SCAN DFPT permittivity and Born charges with their ground state (45 atoms, 24 k-points, further k-points of its own for the field's response): 22 s on 16 vCPUs (AMD EPYC).", "phonopy, phonon spectrum and thermal properties from given force constants (45 atoms): 27 s on 4 vCPUs (AMD EPYC).", "phonopy, phonon density of states from given force constants (45 atoms): 29 s on 4 vCPUs (Intel Xeon).", "phonopy, phonon dispersion from given force constants (45 atoms): 3 s on 4 vCPUs (AMD EPYC).", "Together these used 27 vCPU-hours."]}}